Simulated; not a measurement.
{"formula": "CrV3O10", "space_group": "P-4m2", "property": "plasma frequency and Fermi velocity", "method": {"name": "r²SCAN+U+rVV10 (U = 1 eV on Cr and 1 eV on V)", "program": "The DFT code and BoltzTraP2 26.3.1", "known_error": "In our tests on 28 metals, its plasma frequencies missed the measured ones by 13% in the median and were mostly too high, most of all in the magnets Fe and FeSn, at 1.7 and 2.6 times the measured."}, "notes": ["BoltzTraP2 interpolated the bands from 308 irreducible k-points. The sums over the Fermi surface are at 300 K, without spin–orbit coupling. The plasma frequency is Drude's, unscreened. All electrons are taken to have one mean free path λ, which isn't calculated. Correlations that make electrons heavier are left out.", "These figures depend on the U, and this method can leave a real Mott insulator metallic.", "These are the figures of the magnetic order that is given, and can change much with that order.", "The remaining notes are on the crystal's structure and ground state.", "r²SCAN+U+rVV10 can choose the wrong magnetic order, or give one to a crystal that really has none."], "caution": "The crystal's structure or ground state is in some doubt; see the notes after the results.", "values": {"plasma_frequency_eV": 1.72, "rms_fermi_velocity_1e5_m_per_s": 2.53, "resistivity_times_mean_free_path_1e-16_ohm_m2": 43.2, "lowest_plasma_frequency_eV": 0.6, "highest_plasma_frequency_eV": 2.07, "resistivity_times_mean_free_path_along_best_axis_1e-16_ohm_m2": 30.4, "resistivity_times_mean_free_path_along_worst_axis_1e-16_ohm_m2": 264, "spin_polarisation_of_current_percent": 100}, "structure": {"cell": {"a": 6.481, "c": 4.084}, "sites": [["Cr", "1a", 0, 0, 0], ["V", "1b", 0.5, 0.5, 0], ["V", "2g", 0, 0.5, 0.1415], ["O", "2g", 0, 0.5, 0.7526], ["O", "4j", 0.2114, 0, 0.7663], ["O", "4k", 0.2821, 0.5, 0.2365]], "relaxed_in": "r²SCAN+U+rVV10 (U = 1 eV on Cr and 1 eV on V)", "starting_structure": "a calculated one from the Alexandria database"}, "ground_state": {"method": "r²SCAN+U+rVV10", "program": "dft", "energy_above_hull_meV_per_atom": 84, "magnetic_order": "ferromagnetic"}, "notes_on_the_results": {"notes": ["The plasma frequency is 2.07 eV in the ab plane and 0.60 along c, with a root mean square of 1.72.", "The resistivity times λ is 30.4 × 10⁻¹⁶ Ω m² in the ab plane and 264 along c, with a harmonic mean of 43.2.", "The mean plasma frequency is 1.72 eV for the majority spin and 0.00 eV for the minority spin, which add in squares. In these sums the two spins have 0.22 and 0.00 states per eV and atom. With one relaxation time, the current's spin polarisation is 100%, in favour of the majority spin.", "The remaining notes are on the crystal's structure and ground state.", "Another structure of this formula, one from the Materials Project in space group I-42m, lies 13 meV per atom below the crystal.", "The Cr ions lie on a symmetry axis and, by a rough count from the net moment, may have their d level partly filled. Uniform strains that split it led to no clearly lower state, but no run started from a Jahn–Teller distortion that alternates from ion to ion. So r²SCAN+U+rVV10 could have missed a gap that needs such a distortion, or an order of the orbitals or charges.", "The ground state's Fermi level lies about 0.6 eV above a gap of about 0.7 eV, with 1 electron between them for every 14 atoms.", "The crystal comes out as a metal with its U, which suits insulators: a U favours moments, and an order of charges or orbitals that would open a gap can be missed."]}, "run_times": {"this_property": ["r²SCAN+U+rVV10 single point with band energies, 5 runs (14 atoms, 504 k-points, spin-polarised): from 23 s (bands at 54 k-points) to 40 s (bands at 320 k-points) on 16 vCPUs (AMD EPYC), summing to 2.7 min.", "BoltzTraP2, band interpolation and Boltzmann transport, 3 runs (14 atoms, 4 bands): from 4 s (54 irreducible k-points) to 5 s (308 irreducible k-points) on 4 vCPUs (Intel Xeon), summing to 13 s.", "Together these used 44 vCPU-minutes."]}}